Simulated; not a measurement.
{"formula": "BiGeF5", "space_group": "P1", "property": "refractive index and optical absorption", "method": {"name": "r²SCAN by independent particles, moved to HSE06's gap, without excitons, local fields, phonons or spin–orbit coupling", "program": "dft", "known_error": "In our tests on 54 crystals with direct gaps over 1.2 eV, it missed the refractive index measured below the gap by 3% on average, while Abbe numbers were about a quarter too high, and absorption near the edge was often only half the measured."}, "notes": ["If p, d or f levels of Bi form a band edge, spin–orbit coupling mixes them, which can brighten a weak or forbidden transition, though not one that parity forbids, and can shrink the spread between polarisations.", "The onsets share the error of HSE06's gap. In our tests on 56 compounds of Tl, Pb or Bi, HSE06 without spin–orbit coupling missed the measured gap by 0.5 eV on average, and was usually too wide.", "Coordinates of k are in the reciprocal axes of the conventional cell.", "The remaining notes are on the crystal's structure and ground state.", "Without spin–orbit coupling, the gap in r²SCAN of a compound of Pb, Bi or Po can be far wider than the real one, as it is in PbTe and Bi₂Te₃.", "With spin–orbit coupling a gap in r²SCAN is usually too narrow, so it needn't be nearer the real one than the gap without."], "caution": "Some of these results are doubtful; see the notes after them.", "structure": {"cell": {"a": 4.938, "b": 6.8, "c": 7.163, "alpha": 97.31, "beta": 107.9, "gamma": 93.8}, "sites": [["Bi", "1a", 0, 0, 0], ["Bi", "1a", 0.4874, 0.4942, 0.0231], ["Ge", "1a", 0.1819, 0.736, 0.4634], ["Ge", "1a", 0.7424, 0.2378, 0.561], ["F", "1a", 0.0941, 0.2777, 0.7887], ["F", "1a", 0.1046, 0.9684, 0.3376], ["F", "1a", 0.0682, 0.8384, 0.6738], ["F", "1a", 0.1177, 0.6597, 0.0518], ["F", "1a", 0.3078, 0.3032, 0.1862], ["F", "1a", 0.5937, 0.4268, 0.6988], ["F", "1a", 0.6308, 0.0429, 0.6954], ["F", "1a", 0.6102, 0.8367, 0.9966], ["F", "1a", 0.7506, 0.2293, 0.0717], ["F", "1a", 0.7841, 0.6256, 0.3326]], "relaxed_in": "r²SCAN", "starting_structure": "a calculated one from the Alexandria database"}, "values": {"refractive_index_at_long_wavelengths": 1.72, "electronic_permittivity": 2.95, "refractive_index_at_589_nm": 1.75, "refractive_index_at_589_nm_by_polarisation": {"at 18° from a": 1.74, "at 31° from c": 1.75, "at 24° from b": 1.77}, "birefringence_at_long_wavelengths": 0.026, "birefringence_at_589_nm": 0.029, "abbe_number": 33, "onset_of_direct_absorption_at_1_per_μm_eV": 5.44, "onset_above_band_gap_eV": 0.17, "onset_of_direct_absorption_at_10_per_μm_eV": 5.54, "direct_absorption_at_589_nm_per_μm": 0, "efficiency_of_an_ideal_solar_cell_0.5_μm_thick_by_direct_absorption_percent": 0.0}, "ground_state": {"method": "r²SCAN", "program": "dft", "energy_above_hull_meV_per_atom": 47, "magnetic_order": "none"}, "notes_on_the_results": {"notes": ["Every transition is moved up by 0.77 eV, which makes the least direct gap 5.37 eV, as in HSE06. The band gap in HSE06 is 5.27 eV, and without phonons nothing is absorbed between the two.", "The transition across r²SCAN's least direct gap, at the zone-boundary point k = (0.5, −0.5, 0), is weak: its Kane energy 2|p|²/m is 0.27 eV, as a mean over polarisations. The first transition at that point whose mean Kane energy is 1 eV or more lies 1.55 eV higher.", "Some polarisation reaches 1 per μm at 5.39 eV, and at 5.51 eV all of them do, a spread of 0.12 eV. The first polarisation lies at 41° from b and the last at 23° from c, 82° apart.", "Up to 12 eV, the mean ε₂, smoothed by 0.1 eV, has peaks of 2.6 at 6.1 eV, 3.7 at 7.4 eV, 3.9 at 8.3 eV and 3.3 at 9.9 eV.", "Spin–orbit coupling, which is left out, narrows the least direct gap by 0.99 eV, and may move the onsets by as much.", "The remaining notes are on the crystal's structure and ground state.", "The crystal's relaxation moved far from the starting structure."]}, "run_times": {"this_property": ["HSE06 single point with band energies (14 atoms, 24 k-points, bands at 5 k-points): 28 s on 16 vCPUs (AMD EPYC).", "r²SCAN single point with independent-particle optics, 2 runs (14 atoms, 80 k-points): 42 s (1 k-point for the optics, 29 empty bands) and 20 min (47 empty bands, k·p interpolation between the k-points) on 4 vCPUs (AMD EPYC).", "Together these used 91 vCPU-minutes."]}}